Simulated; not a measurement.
{"formula": "K6ZnO4", "space_group": "P6_3mc", "property": "Bader charges", "method": {"name": "r²SCAN, with Bader's analysis of the density", "program": "our DFT code", "known_error": "In our tests on over 100 crystals, our DFT code's and VASP's mean charges of an element differed by 0.01 e in the median, and by about 0.3 e at most, in perchlorates, where our DFT code's match a calculation with all the electrons."}, "notes": ["A Bader charge is not an oxidation state: in a salt it's usually smaller, and in an alloy it also counts how the atoms share the space.", "Our own script averages the atoms' charges, and gives any maximum of the density on a bond between two like atoms of a non-metal or metalloid to those atoms.", "The remaining notes are on the crystal's structure and ground state.", "The gap of an oxide of Zn, Cd, In or tetravalent Sn in r²SCAN is often half the real one."], "values": {"mean_charges_e": {"K": 0.78, "Zn": 1.12, "O": -1.45}, "mean_basin_volumes_Å3": {"K": 19.3, "Zn": 10.9, "O": 18.4}}, "structure": {"cell": {"a": 8.417, "c": 6.551}, "sites": [["K", "6c", 0.1456, 0.8544, 0], ["K", "6c", 0.465, 0.535, 0.3274], ["Zn", "2b", "1/3", "2/3", 0.7172], ["O", "2b", "1/3", "2/3", 0.0247], ["O", "6c", 0.2002, 0.7998, 0.6174]], "relaxed_in": "r²SCAN", "starting_structure": "a calculated one from the Alexandria database"}, "ground_state": {"method": "r²SCAN", "program": "our DFT code", "energy_above_hull_meV_per_atom": 0, "magnetic_order": "none"}, "run_times": {"this_property": ["Our DFT code, r²SCAN single point with Bader charges (22 atoms, 150 k-points): 63 s on 4 vCPUs (Intel Xeon)."]}}